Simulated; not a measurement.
{"series": "Responses to fields and strains: Zn0.67Mg0.33O with 2n La on cation sites and n cation vacancies, in a cell of 48 formula units, stress-free", "what_changes": "the number n", "about": "These values are gathered from the members' own records, and the series may have further members that aren't given here. A pair of members is compared in the methods that have both. The methods disagree on it if two put it in opposite orders, each by more than any stated margin, and it's otherwise too close to tell if one is within that margin. Signs are counted likewise. A percentage is null where the mean size is within the margin. Agreement between methods doesn't show that they're right.", "quantities": [{"quantity": "the wurtzite phase's static permittivity along c", "methods_and_checks": ["DFT, for one domain at 0 K, from structures that the learned potential PET-MAD proposed. Each functional has its own relaxations. Against measurements, the static permittivity of stress-free cells in r²SCAN+rVV10 had errors of +12 to +18% (2 values) in ZnO and its alloys."], "members": [{"member": "n = 0 (Zn32Mg16O48)", "r²SCAN+rVV10": 8.22, "r²SCAN": 8.32, "PBEsol": 9.02, "LDA": 8.49, "HSE06": 8.06}, {"member": "n = 1 (Zn29Mg16La2O48)", "r²SCAN+rVV10": 9.94, "r²SCAN": 9.92, "PBEsol": 10.57, "LDA": 10.11, "HSE06": 9.5}, {"member": "n = 2 (Zn26Mg16La4O48)", "r²SCAN+rVV10": 11.48, "r²SCAN": 11.97, "PBEsol": 12.7, "LDA": 11.64, "HSE06": 11.14}, {"member": "n = 3 (Zn23Mg16La6O48)", "r²SCAN+rVV10": 12.91, "r²SCAN": 12.54, "PBEsol": 12.91, "LDA": 12.87, "HSE06": 11.88}], "agreement": {"margin": 0.05, "all methods": {"on_each_member's_sign": {"agree": 4, "disagree": 0}, "on_each_pair's_order": {"agree": 6, "disagree": 0}}, "r²SCAN against r²SCAN+rVV10": {"on_each_member's_sign": {"agree": 4, "disagree": 0}, "on_each_pair's_order": {"agree": 6, "disagree": 0}, "mean_difference": 0.05, "mean_absolute_difference_as_percent_of_the_mean_size": 2.3, "mean_absolute_difference_in_changes_between_members_as_percent_of_their_mean_size": 17.3}, "PBEsol against r²SCAN+rVV10": {"on_each_member's_sign": {"agree": 4, "disagree": 0}, "on_each_pair's_order": {"agree": 6, "disagree": 0}, "mean_difference": 0.662, "mean_absolute_difference_as_percent_of_the_mean_size": 6.2, "mean_absolute_difference_in_changes_between_members_as_percent_of_their_mean_size": 24.5}, "LDA against r²SCAN+rVV10": {"on_each_member's_sign": {"agree": 4, "disagree": 0}, "on_each_pair's_order": {"agree": 6, "disagree": 0}, "mean_difference": 0.14, "mean_absolute_difference_as_percent_of_the_mean_size": 1.5, "mean_absolute_difference_in_changes_between_members_as_percent_of_their_mean_size": 6.0}, "HSE06 against r²SCAN+rVV10": {"on_each_member's_sign": {"agree": 4, "disagree": 0}, "on_each_pair's_order": {"agree": 6, "disagree": 0}, "mean_difference": -0.492, "mean_absolute_difference_as_percent_of_the_mean_size": 4.6, "mean_absolute_difference_in_changes_between_members_as_percent_of_their_mean_size": 17.4}}}, {"quantity": "the wurtzite phase's e33, in C/m²", "methods_and_checks": ["DFT, for one domain at 0 K, from structures that the learned potential PET-MAD proposed. Each functional has its own relaxations. Against measurements, the constants e of stress-free cells in r²SCAN+rVV10 had errors of +9 to +43% (3 values) in ZnO and its alloys."], "members": [{"member": "n = 0 (Zn32Mg16O48)", "r²SCAN+rVV10": 1.45, "r²SCAN": 1.39, "PBEsol": 1.38, "LDA": 1.45, "HSE06": 1.31}, {"member": "n = 1 (Zn29Mg16La2O48)", "r²SCAN+rVV10": 1.64, "r²SCAN": 1.55, "PBEsol": 1.56, "LDA": 1.66, "HSE06": 1.45}, {"member": "n = 2 (Zn26Mg16La4O48)", "r²SCAN+rVV10": 1.5, "r²SCAN": 1.63, "PBEsol": 1.64, "LDA": 1.48, "HSE06": 1.25}, {"member": "n = 3 (Zn23Mg16La6O48)", "r²SCAN+rVV10": 1.46, "r²SCAN": 1.36, "PBEsol": 1.35, "LDA": 1.54, "HSE06": 1.18}], "agreement": {"margin": 0.015, "all methods": {"on_each_member's_sign": {"agree": 4, "disagree": 0}, "on_each_pair's_order": {"agree": 2, "disagree": 4}}, "r²SCAN against r²SCAN+rVV10": {"on_each_member's_sign": {"agree": 4, "disagree": 0}, "on_each_pair's_order": {"agree": 4, "disagree": 1, "too_close_to_tell": 1}, "mean_difference": -0.03, "mean_absolute_difference_as_percent_of_the_mean_size": 6.3, "mean_absolute_difference_in_changes_between_members_as_percent_of_their_mean_size": 118.0}, "PBEsol against r²SCAN+rVV10": {"on_each_member's_sign": {"agree": 4, "disagree": 0}, "on_each_pair's_order": {"agree": 4, "disagree": 1, "too_close_to_tell": 1}, "mean_difference": -0.03, "mean_absolute_difference_as_percent_of_the_mean_size": 6.6, "mean_absolute_difference_in_changes_between_members_as_percent_of_their_mean_size": 124.6}, "LDA against r²SCAN+rVV10": {"on_each_member's_sign": {"agree": 4, "disagree": 0}, "on_each_pair's_order": {"agree": 4, "disagree": 1, "too_close_to_tell": 1}, "mean_difference": 0.02, "mean_absolute_difference_as_percent_of_the_mean_size": 2.0, "mean_absolute_difference_in_changes_between_members_as_percent_of_their_mean_size": 52.5}, "HSE06 against r²SCAN+rVV10": {"on_each_member's_sign": {"agree": 4, "disagree": 0}, "on_each_pair's_order": {"agree": 4, "disagree": 1, "too_close_to_tell": 1}, "mean_difference": -0.215, "mean_absolute_difference_as_percent_of_the_mean_size": 14.2, "mean_absolute_difference_in_changes_between_members_as_percent_of_their_mean_size": 78.7}}}, {"quantity": "the wurtzite phase's d33 with its plane clamped, in pm/V", "methods_and_checks": ["DFT, for one domain at 0 K, from structures that the learned potential PET-MAD proposed. Each functional has its own relaxations. Against measurements, the constants d of stress-free cells in r²SCAN+rVV10 had errors of +71 to +122% (2 values) in ZnO and its alloys."], "members": [{"member": "n = 0 (Zn32Mg16O48)", "r²SCAN+rVV10": 7.35, "r²SCAN": 7.04, "PBEsol": 7.26, "LDA": 7.02, "HSE06": 6.65}, {"member": "n = 1 (Zn29Mg16La2O48)", "r²SCAN+rVV10": 9.9, "r²SCAN": 9.27, "PBEsol": 9.74, "LDA": 9.69, "HSE06": 8.56}, {"member": "n = 2 (Zn26Mg16La4O48)", "r²SCAN+rVV10": 8.98, "r²SCAN": 10.73, "PBEsol": 11.79, "LDA": 8.54, "HSE06": 7.73}, {"member": "n = 3 (Zn23Mg16La6O48)", "r²SCAN+rVV10": 9.44, "r²SCAN": 8.76, "PBEsol": 9.2, "LDA": 9.78, "HSE06": 7.59}], "agreement": {"margin": 0.05, "all methods": {"on_each_member's_sign": {"agree": 4, "disagree": 0}, "on_each_pair's_order": {"agree": 3, "disagree": 3}}, "r²SCAN against r²SCAN+rVV10": {"on_each_member's_sign": {"agree": 4, "disagree": 0}, "on_each_pair's_order": {"agree": 4, "disagree": 2}, "mean_difference": 0.0325, "mean_absolute_difference_as_percent_of_the_mean_size": 9.4, "mean_absolute_difference_in_changes_between_members_as_percent_of_their_mean_size": 93.8}, "PBEsol against r²SCAN+rVV10": {"on_each_member's_sign": {"agree": 4, "disagree": 0}, "on_each_pair's_order": {"agree": 4, "disagree": 2}, "mean_difference": 0.58, "mean_absolute_difference_as_percent_of_the_mean_size": 9.3, "mean_absolute_difference_in_changes_between_members_as_percent_of_their_mean_size": 113.7}, "LDA against r²SCAN+rVV10": {"on_each_member's_sign": {"agree": 4, "disagree": 0}, "on_each_pair's_order": {"agree": 5, "disagree": 1}, "mean_difference": -0.16, "mean_absolute_difference_as_percent_of_the_mean_size": 3.7, "mean_absolute_difference_in_changes_between_members_as_percent_of_their_mean_size": 30.3}, "HSE06 against r²SCAN+rVV10": {"on_each_member's_sign": {"agree": 4, "disagree": 0}, "on_each_pair's_order": {"agree": 5, "disagree": 1}, "mean_difference": -1.28, "mean_absolute_difference_as_percent_of_the_mean_size": 14.4, "mean_absolute_difference_in_changes_between_members_as_percent_of_their_mean_size": 43.6}}}, {"quantity": "the wurtzite phase's thickness coupling kt², in %", "methods_and_checks": ["DFT, for one domain at 0 K, from structures that the learned potential PET-MAD proposed. Each functional has its own relaxations. This quantity wasn't checked against measurements in ZnO."], "members": [{"member": "n = 0 (Zn32Mg16O48)", "r²SCAN+rVV10": 12.8, "r²SCAN": 11.7, "PBEsol": 11.2, "LDA": 11.9, "HSE06": 10.9}, {"member": "n = 1 (Zn29Mg16La2O48)", "r²SCAN+rVV10": 15.5, "r²SCAN": 14.1, "PBEsol": 13.9, "LDA": 15.2, "HSE06": 12.9}, {"member": "n = 2 (Zn26Mg16La4O48)", "r²SCAN+rVV10": 11.7, "r²SCAN": 14.1, "PBEsol": 14.6, "LDA": 10.9, "HSE06": 8.9}, {"member": "n = 3 (Zn23Mg16La6O48)", "r²SCAN+rVV10": 10.8, "r²SCAN": 9.7, "PBEsol": 9.8, "LDA": 11.7, "HSE06": 7.8}], "agreement": {"margin": 0.15, "all methods": {"on_each_member's_sign": {"agree": 4, "disagree": 0}, "on_each_pair's_order": {"agree": 3, "disagree": 3}}, "r²SCAN against r²SCAN+rVV10": {"on_each_member's_sign": {"agree": 4, "disagree": 0}, "on_each_pair's_order": {"agree": 4, "disagree": 1, "too_close_to_tell": 1}, "mean_difference": -0.3, "mean_absolute_difference_as_percent_of_the_mean_size": 11.8, "mean_absolute_difference_in_changes_between_members_as_percent_of_their_mean_size": 75.0}, "PBEsol against r²SCAN+rVV10": {"on_each_member's_sign": {"agree": 4, "disagree": 0}, "on_each_pair's_order": {"agree": 4, "disagree": 2}, "mean_difference": -0.325, "mean_absolute_difference_as_percent_of_the_mean_size": 14.0, "mean_absolute_difference_in_changes_between_members_as_percent_of_their_mean_size": 92.8}, "LDA against r²SCAN+rVV10": {"on_each_member's_sign": {"agree": 4, "disagree": 0}, "on_each_pair's_order": {"agree": 5, "disagree": 1}, "mean_difference": -0.275, "mean_absolute_difference_as_percent_of_the_mean_size": 5.7, "mean_absolute_difference_in_changes_between_members_as_percent_of_their_mean_size": 38.8}, "HSE06 against r²SCAN+rVV10": {"on_each_member's_sign": {"agree": 4, "disagree": 0}, "on_each_pair's_order": {"agree": 6, "disagree": 0}, "mean_difference": -2.58, "mean_absolute_difference_as_percent_of_the_mean_size": 20.3, "mean_absolute_difference_in_changes_between_members_as_percent_of_their_mean_size": 23.0}}}, {"quantity": "the wurtzite phase's C33, in GPa", "methods_and_checks": ["DFT, for one domain at 0 K, from structures that the learned potential PET-MAD proposed. Each functional has its own relaxations. Against measurements, the stiffness of stress-free cells in r²SCAN+rVV10 had errors of −19 to +14% (5 values) in ZnO and its alloys."], "members": [{"member": "n = 0 (Zn32Mg16O48)", "r²SCAN+rVV10": 197.0, "r²SCAN": 197.0, "PBEsol": 190.0, "LDA": 206.0, "HSE06": 198.0}, {"member": "n = 1 (Zn29Mg16La2O48)", "r²SCAN+rVV10": 165.0, "r²SCAN": 167.0, "PBEsol": 160.0, "LDA": 172.0, "HSE06": 170.0}, {"member": "n = 2 (Zn26Mg16La4O48)", "r²SCAN+rVV10": 167.0, "r²SCAN": 152.0, "PBEsol": 139.0, "LDA": 173.0, "HSE06": 162.0}, {"member": "n = 3 (Zn23Mg16La6O48)", "r²SCAN+rVV10": 155.0, "r²SCAN": 155.0, "PBEsol": 147.0, "LDA": 158.0, "HSE06": 156.0}], "agreement": {"margin": 1.5, "all methods": {"on_each_member's_sign": {"agree": 4, "disagree": 0}, "on_each_pair's_order": {"agree": 4, "disagree": 2}}, "r²SCAN against r²SCAN+rVV10": {"on_each_member's_sign": {"agree": 4, "disagree": 0}, "on_each_pair's_order": {"agree": 4, "disagree": 2}, "mean_difference": -3.25, "mean_absolute_difference_as_percent_of_the_mean_size": 2.5, "mean_absolute_difference_in_changes_between_members_as_percent_of_their_mean_size": 39.8}, "PBEsol against r²SCAN+rVV10": {"on_each_member's_sign": {"agree": 4, "disagree": 0}, "on_each_pair's_order": {"agree": 4, "disagree": 2}, "mean_difference": -12.0, "mean_absolute_difference_as_percent_of_the_mean_size": 7.0, "mean_absolute_difference_in_changes_between_members_as_percent_of_their_mean_size": 54.7}, "LDA against r²SCAN+rVV10": {"on_each_member's_sign": {"agree": 4, "disagree": 0}, "on_each_pair's_order": {"agree": 5, "disagree": 0, "too_close_to_tell": 1}, "mean_difference": 6.25, "mean_absolute_difference_as_percent_of_the_mean_size": 3.7, "mean_absolute_difference_in_changes_between_members_as_percent_of_their_mean_size": 14.8}, "HSE06 against r²SCAN+rVV10": {"on_each_member's_sign": {"agree": 4, "disagree": 0}, "on_each_pair's_order": {"agree": 5, "disagree": 1}, "mean_difference": 0.5, "mean_absolute_difference_as_percent_of_the_mean_size": 1.8, "mean_absolute_difference_in_changes_between_members_as_percent_of_their_mean_size": 23.4}}}]}